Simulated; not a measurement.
{"title": "Al dissolved in Hf", "series": ["Al in elemental metals, on the host's site", "Guests in Hf, on the host's site"], "method": "Plane-wave PAW DFT in our DFT code, in a neutral periodic cell of the ideal crystal, of fixed size, at 0 K, with no zero-point energy or spin–orbit coupling. The learned potential PET-MAD-S 1.6 proposed starting structures, and gives none of the values. r²SCAN relaxed them with quicker settings: a 2×2×2 k-mesh, a smearing of 0.2 eV, coarser grids, larger cores for a host's late metals, and plane waves that fade out around 390 eV. r²SCAN's energies are single points at those structures, on a 5×5×5 mesh (interpolated from a coarser one) with that cutoff at 390 eV and a search for lower electronic and magnetic states, and are extrapolated from a smearing of 0.1 eV to none. PBEsol, RPBE and optB86b-vdW gave single points on the coarse mesh, with spin only where r²SCAN has moments and with those structures stretched to each one's own lattice, and take r²SCAN's correction for the mesh.", "definitions": "A solution energy is that of putting one guest atom in the crystal, and is positive where that costs energy. The guest comes from face-centred cubic Al. A removed host atom joins the host. A relaxation volume is by how much the defect would swell the crystal at a fixed shape (which the bulk modulus also assumes), from the cell's pressure. The strain energy is roughly what that swelling would take off the solution energy, and hasn't been taken off. A route's highest saddle includes the making of any vacancy, and so is its activation energy in equilibrium, along its easiest direction. Routes and sites that aren't listed aren't compared, and may be lower.", "known_errors": "These solution energies haven't been checked against measurements. In metals, solutes' activation energies by vacancies were on average 6% off the measured ones, and their differences 74%. That misses our mark for the differences. In tests, a final mesh 1.6 times as dense moved 9 solution energies by 0.03 eV on average (0.9% of their size, and 0.06 eV at most). Cells of twice the size moved 15 solution energies by 0.05 eV on average (1.4% of their size, and 0.19 eV at most). VASP in our DFT code's place moved 9 solution energies by 0.01 eV on average (0.3% of their size, and 0.03 eV at most).", "host": {"name": "Hf", "structure": "hexagonal close-packed", "space_group": "P6_3/mmc (194)", "r²SCAN lattice constants, Å": [3.199, 3.199, 5.047], "r²SCAN bulk modulus, GPa": 110, "supercell": "96 sites, at least 12.79 Å from their images"}, "sites": {"on the Hf site": {"solution energy, eV": {"r²SCAN": -0.67, "PBEsol": -0.63, "RPBE": -0.58, "optB86b-vdW": -0.61}, "agreement": "r²SCAN, PBEsol, RPBE and optB86b-vdW put it from -0.67 to -0.58 eV, a spread of 13% of r²SCAN's value.", "in r²SCAN": {"guest's nearest atoms' distances, Å": {"Hf": [3.08, 3.08, 3.08, 3.08, 3.08, 3.09, 3.15, 3.15, 3.15, 3.15, 3.15, 3.16]}, "guest's moment, μB": 0.0, "relaxation volume, Å³": -7.0, "those distances in the perfect crystal, Å": {"Hf": [3.13, 3.13, 3.13, 3.13, 3.13, 3.13, 3.2, 3.2, 3.2, 3.2, 3.2, 3.2]}, "guest's distance from the site, Å": 0.0, "largest move of a host atom, Å": 0.05, "strain energy of the fixed cell, eV": 0.01, "atoms around the guest (x y z from it, Å)": "Hf 0.00 1.81 2.49; Hf 0.00 1.81 -2.49; Hf -1.57 -0.91 -2.49; Hf -1.56 -0.91 2.50; Hf 1.57 -0.91 -2.50; Hf 1.57 -0.91 2.50; Hf 1.60 2.72 0.00; Hf 1.55 -2.74 0.00; Hf 3.15 0.03 0.00; Hf -3.15 0.03 0.00; Hf -1.55 -2.75 0.00; Hf -1.60 2.72 0.00"}}}, "compared": {"each route's highest saddle over the guest on its lowest site, eV": {"by vacancies": {"r²SCAN": 3.61, "PBEsol": 3.39, "RPBE": 3.24, "optB86b-vdW": 3.3}}}, "run_times": ["r²SCAN relaxation of the perfect supercell, in our DFT code (96 atoms): 105 s on 16 vCPUs (AMD EPYC).", "r²SCAN single points at the full cutoff, on the fine mesh with a search for lower electronic states, and on the coarse mesh, in our DFT code, 2 runs (96 atoms): 1,167 to 1,338 s each on 32 vCPUs (AMD EPYC, Intel Xeon).", "single points in PBEsol, RPBE, optB86b-vdW, in our DFT code, 2 runs (96 atoms): 333 to 464 s each on 8 vCPUs (AMD EPYC).", "relaxations of a reference crystal or molecule in each functional, in our DFT code, 4 runs (1 to 2 atoms): 5 to 22 s each on 8 vCPUs (AMD EPYC, Intel Xeon).", "a search for single sites' forms with the learned potential PET-MAD-S 1.6, which only proposes structures (96 atoms): 34 s on 4 vCPUs (AMD EPYC).", "r²SCAN relaxations of one site, in our DFT code (96 atoms): 243 s on 8 vCPUs (AMD EPYC)."]}